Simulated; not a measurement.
{"formula": "Ba2HfF8", "space_group": "Cm", "property": "Bader charges", "method": {"name": "r²SCAN, with Bader's analysis of the density", "program": "our DFT code", "known_error": "In our tests on over 100 crystals, our DFT code's and VASP's mean charges of an element differed by 0.01 e in the median, and by about 0.3 e at most, in perchlorates, where our DFT code's match a calculation with all the electrons."}, "notes": ["Sites are numbered by element in the order of the structure's list, and are given only where an element's atoms differ by 0.05 e or more.", "A Bader charge is not an oxidation state: in a salt it's usually smaller, and in an alloy it also counts how the atoms share the space.", "Our own script averages the atoms' charges, and gives any maximum of the density on a bond between two like atoms of a non-metal or metalloid to those atoms.", "The values leave out spin–orbit coupling.", "The remaining notes are on the crystal's structure and ground state.", "The gap of a halide in r²SCAN is typically 25 to 35% too narrow, by our tests."], "caution": "The crystal's structure or ground state is in some doubt; see the notes after the results.", "structure": {"cell": {"a": 6.472, "b": 15.354, "c": 4.185, "beta": 125.24}, "sites": [["Ba", "4b", 0, 0.1666, 0], ["Hf", "2a", 0.4895, 0, 0.0736], ["F", "2a", 0.1767, 0, 0.0805], ["F", "2a", 0.6103, 0, 0.6642], ["F", "4b", 0.0032, 0.271, 0.4946], ["F", "4b", 0.2701, 0.4101, 0.305], ["F", "4b", 0.2982, 0.1046, 0.748]], "relaxed_in": "r²SCAN", "starting_structure": "a calculated one from the Alexandria database"}, "values": {"mean_charges_e": {"Ba": 1.74, "Hf": 2.92, "F": -0.8}, "charges_of_unlike_sites_e": {"F1": -0.78, "F2": -0.79, "F3": -0.85, "F4": -0.79, "F5": -0.78}, "mean_basin_volumes_Å3": {"Ba": 23.1, "Hf": 9.7, "F": 14.2}}, "ground_state": {"method": "r²SCAN", "program": "our DFT code", "energy_above_hull_meV_per_atom": 59, "magnetic_order": "none"}, "notes_on_the_results": {"notes": ["The remaining notes are on the crystal's structure and ground state.", "The crystal lies 59 meV per atom above another structure of this formula, one built by analogy with a form of Ba₂ZrF₈, in space group Pnma."]}, "run_times": {"this_property": ["Our DFT code, r²SCAN single point with Bader charges (11 atoms, 240 k-points): 30 s on 4 vCPUs (AMD EPYC)."]}}